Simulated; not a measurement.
{"formula": "Ba2SrO3", "space_group": "Immm", "property": "effective masses", "method": {"name": "r²SCAN without spin–orbit coupling or phonons, as the bare bands' conductivity masses, averaged over each edge's carriers at 300 K", "program": "The DFT code and BoltzTraP2 26.3.1", "known_error": "In our tests against HSE06 with spin–orbit coupling, r²SCAN's mean masses were 8% off for the electrons of 12 semiconductors and 13% off for the holes of nine, which were mostly too light."}, "notes": ["A carrier's mass is the harmonic mean over directions.", "The distance to the next band is the least at one k-point, among the states within 0.1 eV of the edge.", "Coordinates of k are in the reciprocal axes of the conventional cell.", "The remaining notes are on the crystal's structure and ground state.", "The gap in r²SCAN is typically 20 to 30% too narrow, by our tests."], "structure": {"cell": {"a": 3.812, "b": 5.418, "c": 11.556}, "sites": [["Ba", "4i", 0, 0, 0.3346], ["Sr", "2a", 0, 0, 0], ["O", "2d", 0.5, 0, 0.5], ["O", "4j", 0.5, 0, 0.154]], "relaxed_in": "r²SCAN", "starting_structure": "a calculated one from the Alexandria database"}, "values": {"electron_mass_mₑ": 0.52, "electron_masses_by_direction_mₑ": {"along a": 0.39, "along c": 0.45, "along b": 1.0}, "electron_density_of_states_mass_mₑ": 0.64, "effective_density_of_conduction_states_at_300_K_per_cm3": 1.3e+19, "conduction_bottom_at": "zone-boundary point k = (0, 0, 1)", "distance_to_the_next_conduction_band_eV": 1.16, "hole_mass_mₑ": 1.1, "hole_masses_by_direction_mₑ": {"along b": 0.37, "along a": 12, "along c": 35}, "hole_density_of_states_mass_mₑ": 4.0, "effective_density_of_valence_states_at_300_K_per_cm3": 2e+20, "valence_top_at": "zone-boundary point k = (0, 0, 1)", "distance_to_the_next_valence_band_eV": 0.16}, "ground_state": {"method": "r²SCAN", "program": "dft", "energy_above_hull_meV_per_atom": 21, "magnetic_order": "none"}, "run_times": {"this_property": ["r²SCAN single point with band energies, 6 runs (6 atoms, 72 k-points): from 3 s (bands at 37 k-points) to 9 s (bands at 320 k-points) on 4 vCPUs (AMD EPYC), summing to 41 s.", "BoltzTraP2, band interpolation and Boltzmann transport (6 atoms, 5 bands, 632 irreducible k-points): 39 s on 4 vCPUs (AMD EPYC).", "Together these used 5.3 vCPU-minutes."]}}